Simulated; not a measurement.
{"material": "amorphous SiO₂/largely crystalline HfO₂ with an oxide layer of Cs", "family": "dipole layers between amorphous silica and largely crystalline hafnia", "design": {"dopant": "Cs", "codopant": null, "share": 50}, "added_cations_1e14_per_cm2": {"Cs": 7.26}, "method": "Learned potentials made this structure. NEP89 quenched the two films, and PET-MAD relaxed them, and then, with every mass set to 25 u, melted the middle of the stack at 5000 K, held it at 3200 K for 4.5 ps, cooled it to 1400 K in 9 ps and then to 100 K, and relaxed it. r²SCAN at 500 eV (PAW, Γ point, dipole correction) then relaxed it for up to 12 steps, towards 0.12 eV/Å. Atoms tagged 0 stayed where the potentials put them, and those tagged 2 moved as one body. The undoped stacks' and crystalline oxides' values were calculated beforehand in the DFT code, with the same PAW files. A threshold shift is the vacuum step of a blank, which is the same stack with a layer of HfO₂, less this stack's.", "check_against_measurements": "This method missed its check: for six elements, differences between mean shifts were 0.32 V off, where 0.25 was allowed and predicting no change gives 0.44. That supports a large change's direction, and not its size. The other quantities are unchecked. No measured shift was compared for Cs.", "limits": "There is no silicon channel, gate metal or fixed charge, and the layer was put at the interface by hand. The potentials have no explicit long-range electrostatics. PET-MAD's energies favour large dipoles more than r²SCAN's do, so it probably exaggerates differences between layers. The slab's free faces can set its gap. The melt's height is fixed by an assumed volume for each oxide, which the added thickness mostly repeats.", "note": "This is one small glass. Its step scatters from glass to glass by 0.6 to 1.2 V, depending on the layer, so only the mean of many is a prediction. A state's shares are as the DFT code divides it among the atoms, and another division would give other shares.", "zero_of_the_shifts": "The blank only adds HfO₂ to HfO₂, which should shift nothing, yet its vacuum step lies 0.26 ± 0.05 V from that of the stack with no layer, for an unknown cause. So the zero of these shifts is unsure by about that much, and those from the blank were mostly more negative than the measured ones.", "threshold_shift_of_all_cells_V": {"mean": -2.41, "standard_error": 0.131, "cells": 118, "mean_from_the_stack_with_no_layer": -2.133}, "r2SCAN": {"vacuum_step_hafnia_less_silica_eV": 2.364, "slab_gap_eV": 2.129, "highest_filled_state_shares": {"Si": 0.0, "O": 0.95, "Hf": 0.05, "Cs": 0.0}, "lowest_empty_state_shares": {"Si": 0.16, "O": 0.54, "Hf": 0.0, "Cs": 0.3}, "threshold_shift_V": -3.904, "largest_force_left_eV_per_angstrom": 0.12, "dopants": {"Cs": {"effective_coordination_number": 5.52, "oxygen_bond_angstrom": 3.047, "share_of_its_oxygens_on_Si": 0.52, "share_of_its_oxygens_on_Hf": 0.52}}, "Si_O_Si_bridges": 46, "oxygens_on_one_Si": 4, "O_O_bonds": 0}, "structure_from_the_learned_potentials": {"cell_angstrom": [10.5, 10.5, 31.0], "elements": "Si O Si O O O O Si Si Si O Si Si O O O O O Si O O O Si Si O O Si O O Si Si O Si O O O O O Si O O Si O O O O O Si Si O O O O Si Si O O O O O O Si Si O O O O Si O Si O O O Hf Hf O Hf Hf O Hf Hf O O O O O O O O O Hf Hf Hf O O O O O O O Hf Hf Hf Hf O O O O Hf O O O Hf O O Hf O O O O O Hf O O O O O Hf O O O O Hf O Hf Hf Hf Hf O O O O O Hf O O O Cs Cs O Cs Cs Cs Cs Cs Cs", "tags": "111110010000110110011101010101100001001110000101001011000001110010111011222111211211211111222111121211121212111112122212112122121112111112111221111111111111", "positions_angstrom": [[6.337, 6.909, 9.746], [10.432, 10.337, 12.578], [1.886, 4.419, 10.736], [3.725, 1.016, 12.232], [7.25, 0.361, 10.015], [4.228, 0.771, 6.172], [3.615, 0.023, 8.526], [10.282, 6.538, 10.34], [8.544, 1.323, 6.287], [1.654, 8.799, 6.792], [7.317, 7.693, 6.269], [6.32, 3.353, 6.324], [7.766, 5.768, 12.032], [6.925, 2.913, 10.288], [10.498, 6.438, 8.713], [6.396, 6.12, 11.169], [8.828, 6.082, 10.802], [3.289, 8.769, 6.623], [4.272, 9.977, 7.141], [6.559, 8.456, 10.054], [0.064, 2.255, 13.841], [7.977, 6.542, 13.371], [1.027, 1.058, 6.003], [5.655, 3.0, 9.313], [3.034, 5.487, 8.188], [4.348, 2.259, 9.977], [7.544, 6.204, 6.911], [0.084, 8.062, 10.965], [8.376, 9.32, 8.152], [5.19, 0.762, 12.984], [7.356, 2.705, 11.83], [3.107, 3.1, 7.298], [0.102, 6.146, 7.133], [7.594, 2.522, 5.739], [7.888, 10.376, 5.872], [8.64, 1.744, 11.985], [9.104, 5.886, 6.604], [1.35, 9.315, 8.333], [3.128, 1.836, 10.981], [9.84, 10.432, 9.993], [0.767, 5.505, 11.164], [2.081, 4.222, 7.833], [1.308, 1.248, 7.608], [0.946, 4.78, 6.826], [2.177, 1.953, 5.225], [2.306, 3.116, 11.601], [8.712, 1.345, 7.932], [6.951, 9.635, 11.036], [7.343, 9.203, 6.872], [6.665, 4.953, 6.331], [6.091, 2.099, 12.671], [1.139, 9.95, 5.745], [5.803, 9.985, 12.097], [4.059, 5.583, 9.382], [8.544, 0.18, 9.056], [5.803, 9.532, 7.263], [6.145, 2.661, 7.802], [0.892, 7.412, 6.483], [7.179, 6.339, 8.49], [7.72, 4.168, 12.41], [1.478, 3.8, 9.285], [9.57, 1.206, 13.257], [2.012, 0.276, 8.72], [4.918, 3.121, 5.487], [3.236, 5.346, 10.755], [10.025, 1.533, 5.643], [2.023, 0.871, 10.226], [9.841, 9.496, 11.324], [5.244, 4.546, 9.216], [3.613, 2.255, 5.998], [4.742, 7.023, 9.369], [8.312, 9.164, 11.772], [2.176, 9.574, 23.926], [9.182, 7.903, 25.057], [0.443, 5.466, 23.448], [0.694, 2.989, 18.387], [9.232, 2.583, 22.804], [9.386, 2.386, 18.811], [9.192, 4.477, 23.954], [5.875, 7.931, 21.285], [9.362, 7.831, 21.413], [7.433, 6.658, 25.185], [4.125, 1.645, 18.061], [7.429, 1.029, 22.638], [5.68, 1.511, 24.631], [0.569, 8.985, 21.256], [7.586, 8.953, 21.826], [7.333, 6.776, 17.696], [0.393, 3.663, 22.352], [5.939, 1.563, 20.592], [3.923, 0.175, 24.464], [7.424, 0.175, 24.475], [5.68, 7.911, 25.05], [4.053, 8.694, 21.325], [4.386, 3.832, 21.902], [4.984, 0.389, 14.481], [2.339, 2.212, 20.877], [3.935, 9.097, 25.767], [8.995, 7.085, 19.586], [9.183, 1.507, 24.647], [0.578, 9.34, 19.154], [7.786, 0.891, 16.256], [5.91, 2.209, 18.634], [3.943, 5.47, 23.447], [7.597, 1.062, 18.594], [2.182, 1.511, 24.629], [7.462, 6.216, 21.446], [2.171, 7.004, 23.25], [7.445, 5.673, 19.372], [3.942, 1.365, 22.786], [9.052, 1.824, 20.73], [7.385, 9.492, 16.609], [2.054, 2.47, 22.813], [5.693, 4.484, 23.944], [5.998, 4.097, 19.228], [0.422, 0.173, 24.474], [5.673, 7.003, 23.244], [3.932, 6.656, 25.188], [6.567, 9.132, 19.581], [0.428, 9.093, 25.775], [8.51, 0.602, 14.35], [8.108, 8.564, 18.253], [7.422, 9.096, 25.775], [1.984, 7.917, 19.328], [2.192, 4.481, 23.945], [0.433, 6.652, 25.194], [7.462, 3.578, 22.378], [7.448, 5.467, 23.446], [3.137, 4.189, 18.819], [10.078, 8.696, 17.538], [3.444, 6.075, 21.473], [5.681, 9.576, 23.915], [7.572, 0.276, 20.692], [0.427, 6.398, 21.564], [2.397, 2.236, 19.017], [4.328, 4.869, 20.171], [5.72, 2.476, 22.751], [2.179, 7.906, 25.055], [6.527, 2.372, 16.603], [9.136, 9.679, 19.787], [0.44, 1.182, 22.73], [9.185, 7.0, 23.249], [9.176, 9.57, 23.929], [2.249, 7.773, 21.344], [8.601, 4.154, 18.687], [9.456, 1.605, 16.902], [1.589, 0.372, 18.596], [4.22, 3.262, 15.327], [1.481, 0.708, 15.71], [5.5, 6.538, 19.808], [9.74, 8.216, 14.728], [5.89, 8.01, 14.729], [3.102, 8.499, 11.412], [8.86, 4.281, 15.358], [0.718, 5.738, 18.099], [4.228, 9.141, 18.035]]}, "structure_after_r2SCAN": {"cell_angstrom": [10.5, 10.5, 31.0], "elements": "Si O Si O O O O Si Si Si O Si Si O O O O O Si O O O Si Si O O Si O O Si Si O Si O O O O O Si O O Si O O O O O Si Si O O O O Si Si O O O O O O Si Si O O O O Si O Si O O O Hf Hf O Hf Hf O Hf Hf O O O O O O O O O Hf Hf Hf O O O O O O O Hf Hf Hf Hf O O O O Hf O O O Hf O O Hf O O O O O Hf O O O O O Hf O O O O Hf O Hf Hf Hf Hf O O O O O Hf O O O Cs Cs O Cs Cs Cs Cs Cs Cs", "tags": "111110010000110110011101010101100001001110000101001011000001110010111011222111211211211111222111121211121212111112122212112122121112111112111221111111111111", "positions_angstrom": [[6.364, 6.889, 9.785], [10.606, 10.321, 12.469], [1.89, 4.4, 10.736], [3.788, 0.983, 12.186], [7.258, 0.342, 10.012], [4.228, 0.771, 6.172], [3.615, 0.023, 8.526], [10.295, 6.529, 10.342], [8.544, 1.323, 6.287], [1.654, 8.799, 6.792], [7.317, 7.693, 6.269], [6.32, 3.353, 6.324], [7.817, 5.745, 12.045], [6.964, 2.89, 10.301], [10.498, 6.438, 8.713], [6.425, 6.07, 11.185], [8.83, 6.094, 10.771], [3.289, 8.769, 6.623], [4.272, 9.977, 7.141], [6.6, 8.43, 10.104], [0.32, 2.275, 13.655], [8.071, 6.549, 13.353], [1.027, 1.058, 6.003], [5.688, 3.0, 9.338], [3.034, 5.487, 8.188], [4.367, 2.258, 9.955], [7.544, 6.204, 6.911], [0.139, 8.05, 10.911], [8.376, 9.32, 8.152], [5.234, 0.772, 12.992], [7.438, 2.672, 11.854], [3.107, 3.1, 7.298], [0.102, 6.146, 7.133], [7.594, 2.522, 5.739], [7.888, 10.376, 5.872], [8.704, 1.69, 12.022], [9.104, 5.886, 6.604], [1.35, 9.315, 8.333], [3.159, 1.827, 10.978], [9.866, 10.424, 9.943], [0.762, 5.477, 11.156], [2.081, 4.222, 7.833], [1.308, 1.248, 7.608], [0.946, 4.78, 6.826], [2.177, 1.953, 5.225], [2.345, 3.107, 11.579], [8.712, 1.345, 7.932], [7.01, 9.626, 11.068], [7.343, 9.203, 6.872], [6.665, 4.953, 6.331], [6.149, 2.09, 12.67], [1.139, 9.95, 5.745], [5.878, 9.982, 12.134], [4.069, 5.582, 9.385], [8.544, 0.18, 9.056], [5.803, 9.532, 7.263], [6.145, 2.661, 7.802], [0.892, 7.412, 6.483], [7.179, 6.339, 8.49], [7.808, 4.146, 12.393], [1.48, 3.794, 9.273], [9.797, 1.192, 13.217], [2.012, 0.276, 8.72], [4.918, 3.121, 5.487], [3.229, 5.348, 10.741], [10.025, 1.533, 5.643], [2.04, 0.883, 10.212], [9.915, 9.493, 11.285], [5.256, 4.542, 9.212], [3.613, 2.255, 5.998], [4.767, 7.014, 9.389], [8.396, 9.18, 11.759], [3.179, 9.3, 23.958], [10.185, 7.628, 25.088], [1.446, 5.192, 23.48], [1.629, 2.71, 18.39], [10.235, 2.317, 22.853], [10.317, 2.157, 18.834], [10.194, 4.202, 23.986], [6.861, 7.674, 21.352], [10.351, 7.539, 21.449], [8.435, 6.383, 25.216], [5.074, 1.331, 18.2], [8.454, 0.774, 22.678], [6.683, 1.236, 24.662], [1.522, 8.731, 21.245], [8.591, 8.704, 21.87], [8.27, 6.499, 17.719], [1.397, 3.401, 22.375], [6.93, 1.281, 20.69], [4.926, -0.099, 24.495], [8.427, -0.1, 24.507], [6.682, 7.637, 25.082], [5.03, 8.426, 21.356], [5.395, 3.586, 21.924], [4.988, 0.388, 14.472], [3.33, 1.946, 20.899], [4.937, 8.823, 25.798], [9.952, 6.842, 19.592], [10.185, 1.232, 24.678], [1.518, 9.046, 19.121], [8.59, 0.721, 16.41], [6.823, 1.946, 18.795], [4.946, 5.195, 23.478], [8.522, 0.823, 18.619], [3.184, 1.236, 24.66], [8.468, 5.974, 21.474], [3.174, 6.729, 23.282], [8.386, 5.426, 19.434], [4.94, 1.112, 22.824], [10.044, 1.563, 20.742], [8.272, 9.26, 16.642], [3.056, 2.201, 22.862], [6.696, 4.209, 23.975], [6.952, 3.843, 19.295], [1.424, -0.102, 24.505], [6.676, 6.728, 23.276], [4.935, 6.381, 25.219], [7.548, 8.861, 19.634], [1.431, 8.818, 25.807], [8.902, 0.504, 14.379], [9.036, 8.293, 18.283], [8.425, 8.821, 25.807], [2.937, 7.643, 19.348], [3.194, 4.206, 23.977], [1.436, 6.377, 25.225], [8.466, 3.322, 22.4], [8.45, 5.193, 23.478], [4.112, 3.893, 18.794], [10.991, 8.436, 17.482], [4.373, 5.805, 21.483], [6.684, 9.301, 23.946], [8.586, 0.004, 20.751], [1.416, 6.143, 21.58], [3.323, 1.938, 19.052], [5.252, 4.609, 20.206], [6.725, 2.218, 22.808], [3.181, 7.632, 25.087], [7.297, 2.152, 16.696], [10.102, 9.458, 19.738], [1.442, 0.919, 22.761], [10.188, 6.725, 23.28], [10.179, 9.296, 23.961], [3.21, 7.529, 21.389], [9.548, 3.92, 18.721], [10.272, 1.53, 16.845], [2.498, 0.098, 18.548], [4.974, 3.284, 15.848], [2.103, 0.714, 15.578], [6.462, 6.268, 19.88], [10.172, 8.073, 14.729], [6.354, 8.227, 14.848], [3.169, 8.512, 11.577], [9.225, 4.258, 15.567], [1.638, 5.467, 18.137], [5.158, 8.903, 18.229]]}, "run_times": ["melt and quench of 2 cells with the learned potential PET-MAD, 64 runs (156 atoms): 2,062 to 5,764 s each on 4 vCPUs (AMD EPYC, Intel Xeon).", "r²SCAN relaxation, 125 runs (156 atoms): 145 to 1,074 s each on 16 vCPUs (AMD EPYC, Intel Xeon).", "HSE06 single point, 4 runs (156 atoms): 440 to 993 s each on 16 vCPUs (AMD EPYC, Intel Xeon)."]}